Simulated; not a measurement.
{"formula": "NbIrS4", "space_group": "Pmn2_1", "property": "band gap", "method": {"name": "HSE06, without phonons or spin–orbit coupling, but for the values that name the coupling", "program": "dft", "known_error": "In our tests on nine compounds of Pd, Pt or Ir without moments, none an oxide, fluoride or chloride, HSE06 missed the measured gap by 0.3 eV on average, either way."}, "notes": ["In our tests on eight semiconductors of Ru or Ir, HSE06's gaps were 0.3 eV wider than measured on average, and r²SCAN's were the nearer in six.", "HSE06's band edges were sought on its k-mesh, at points where the ground state's bands lie at or near their edges, and where its own levels pointed to a narrower gap. So a place that symmetry doesn't fix is usually taken from those bands, and is only rough.", "The change that spin–orbit coupling makes to the gap is from HSE06 made self-consistent with it.", "Coordinates of k are in the reciprocal axes of the conventional cell."], "caution": "The crystal's structure or ground state is in some doubt; see the notes after the results.", "values": {"band_gap_eV": 0.87, "gap_type": "indirect", "valence_top_at": "near k = (0.03, 0.5, 0.33)", "conduction_bottom_at": "Γ", "least_direct_gap_eV": 0.92, "least_direct_gap_at": "near k = (0, 0.5, 0.22)", "band_gap_with_spin_orbit_eV": 0.85, "least_direct_gap_with_spin_orbit_eV": 0.9}, "structure": {"cell": {"a": 3.474, "b": 11.287, "c": 11.796}, "sites": [["Ir", "2a", 0, 0.0348, 0], ["Ir", "2a", 0, 0.2421, 0.496], ["Nb", "2a", 0, 0.5507, 1.0029], ["Nb", "2a", 0, 0.7575, 0.4954], ["S", "2a", 0, 0.0583, 0.3949], ["S", "2a", 0, 0.1867, 0.8596], ["S", "2a", 0, 0.3487, 0.1102], ["S", "2a", 0, 0.3921, 0.6385], ["S", "2a", 0, 0.5555, 0.3895], ["S", "2a", 0, 0.7003, 0.8656], ["S", "2a", 0, 0.8513, 0.1004], ["S", "2a", 0, 0.9093, 0.6308]], "relaxed_in": "r²SCAN+rVV10", "starting_structure": "a guess, made by putting other elements into another crystal's structure, and relaxing or resizing it with learned potentials"}, "ground_state": {"method": "r²SCAN+rVV10", "program": "dft", "energy_above_hull_meV_per_atom": 0, "band_gap_eV": 0.37, "band_gap_with_spin_orbit_eV": 0.36, "magnetic_order": "none"}, "notes_on_the_results": {"notes": ["The coupling changes the ground state's gap, and its direct gaps on average, by so little that the bands are taken not to be inverted by it.", "The remaining notes are on the crystal's structure and ground state.", "Learned potentials relaxed some other structures of this formula and put them higher, and DFT didn't calculate them, so one may still be lower."]}, "run_times": {"this_property": ["HSE06 single point with band energies (24 atoms, 32 k-points, bands at 2 k-points): 74 s on 32 vCPUs (AMD EPYC).", "HSE06 single point with band energies, 2 runs (24 atoms, bands at 4 k-points): 59 s (10 k-points) and 1.7 min (24 k-points) on 16 vCPUs (AMD EPYC).", "HSE06 single point (24 atoms, 32 k-points): 2.3 min on 32 vCPUs (AMD EPYC).", "HSE06 single point, 2 runs (24 atoms): 74 s (10 k-points) and 3.9 min (24 k-points) on 16 vCPUs (AMD EPYC).", "HSE06+SOC single point with band energies (24 atoms, 24 k-points, bands at 3 k-points): 12 min on 16 vCPUs (AMD EPYC).", "Together these used 7.0 vCPU-hours."]}}